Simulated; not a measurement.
{"formula": "Ba3La7Cr7Ti3O30", "space_group": "P1", "property": "relaxed structure and formation energy", "method": {"name": "r²SCAN+U (U = 1 eV on Cr and 1.4 eV on Ti)", "program": "dft", "known_error": "On oxides and halides with a U in our tests, it missed measured formation enthalpies by 0.03 eV per atom and volumes by 1% on average. Its competing phases and elements may have used any of our builds. Put on one zero, their energies agreed within 0.13 meV per atom in nine of ten, but about one magnetic run in fifty ended in another state."}, "notes": ["The hull is built from a list of measured and predicted phases of these elements, in the same method. Most of those were relaxed by a learned potential and then loosely by DFT, which in a few left the potential's cell as it was.", "The energies of the metals with a U, and of O₂, F₂ and Cl₂, each have a shift that is fitted to measured formation enthalpies.", "A label such as Ba1 counts that element's sites, in the structure's order.", "The formation energy is relative to bcc Ba, double hcp La, Cr's fitted energy, Ti's fitted energy and O₂'s fitted energy.", "In our tests on oxides, the gap in r²SCAN with a U missed measured ones by 0.5 eV on average, and was about as often too wide as too narrow.", "r²SCAN+U can choose the wrong magnetic order, or give one to a crystal that really has none."], "caution": "Some of these results are doubtful; see the notes after them.", "structure": {"cell": {"a": 5.586, "b": 7.822, "c": 14.61, "alpha": 105.46, "beta": 101.07, "gamma": 90}, "sites": [["Ba", "1a", 0, 0, 0], ["Ba", "1a", -0.0004, 0.5037, 0.9982], ["Ba", "1a", 0.3908, 0.4011, 0.7917], ["La", "1a", 0.2073, 0.7012, 0.3992], ["La", "1a", 0.1917, 0.199, 0.3948], ["La", "1a", 0.3932, 0.895, 0.7951], ["La", "1a", 0.5975, 0.0991, 0.2], ["La", "1a", 0.6023, 0.6045, 0.2025], ["La", "1a", 0.7961, 0.7981, 0.5982], ["La", "1a", 0.7993, 0.3007, 0.5902], ["Cr", "1a", 0.0981, 0.3528, 0.2003], ["Cr", "1a", 0.0984, 0.851, 0.2004], ["Cr", "1a", 0.2958, 0.0477, 0.5939], ["Cr", "1a", 0.2961, 0.5496, 0.5943], ["Cr", "1a", 0.6991, 0.4504, 0.3966], ["Cr", "1a", 0.6996, 0.9501, 0.3977], ["Cr", "1a", 0.8933, 0.6508, 0.794], ["Ti", "1a", 0.4983, 0.7506, 0.9973], ["Ti", "1a", 0.5006, 0.2524, 0.0007], ["Ti", "1a", 0.8939, 0.15, 0.7938], ["O", "1a", 0.0075, 0.4589, 0.4902], ["O", "1a", 0.0669, 0.575, 0.6852], ["O", "1a", 0.0393, 0.6051, 0.2069], ["O", "1a", 0.0719, 0.1139, 0.6879], ["O", "1a", 0.1641, 0.1046, 0.2055], ["O", "1a", 0.1979, 0.2014, 0.8944], ["O", "1a", 0.205, 0.698, 0.8951], ["O", "1a", 0.229, 0.7977, 0.5917], ["O", "1a", 0.3142, 0.7831, 0.1033], ["O", "1a", 0.3652, 0.2968, 0.5908], ["O", "1a", 0.3154, 0.3239, 0.1034], ["O", "1a", 0.3921, 0.4392, 0.3017], ["O", "1a", 0.3963, 0.8657, 0.3006], ["O", "1a", 0.5083, -0.0376, 0.4996], ["O", "1a", 0.4787, 1.0044, 1.003], ["O", "1a", 0.5202, 0.5004, -0.0012], ["O", "1a", 0.5137, 0.5391, 0.5007], ["O", "1a", 0.585, 0.6404, 0.699], ["O", "1a", 0.5888, 0.0623, 0.6985], ["O", "1a", 0.6289, 0.2008, 0.3983], ["O", "1a", 0.6874, 0.1761, 0.8936], ["O", "1a", 0.689, 0.7218, 0.8961], ["O", "1a", 0.7694, 0.6988, 0.3943], ["O", "1a", 0.7886, 0.8178, 0.1019], ["O", "1a", 0.7912, 0.2869, 0.0996], ["O", "1a", 0.8844, 0.3596, 0.2936], ["O", "1a", 0.8654, 0.3921, 0.7901], ["O", "1a", 0.9427, 0.8969, 0.7884], ["O", "1a", 0.89, 0.9379, 0.2961], ["O", "1a", 1.0041, 0.0377, 0.4927]], "relaxed_in": "r²SCAN+U (U = 1 eV on Cr and 1.4 eV on Ti)", "before_relaxation": {"source": "a calculated one from the Materials Project", "space_group": "P1", "cell": {"a": 5.609, "b": 7.953, "c": 14.823, "alpha": 105.44, "beta": 100.8, "gamma": 90.46}, "sites": [["Ba", "1a", 0, 0, 0], ["Ba", "1a", 0.0007, 0.5033, 0.9997], ["Ba", "1a", 0.3979, 0.4006, 0.7948], ["La", "1a", 0.1971, 0.7016, 0.395], ["La", "1a", 0.2023, 0.2032, 0.4025], ["La", "1a", 0.3967, 0.8963, 0.798], ["La", "1a", 0.5989, 0.102, 0.2038], ["La", "1a", 0.6078, 0.6044, 0.2], ["La", "1a", 0.7942, 0.7974, 0.5974], ["La", "1a", 0.8017, 0.3009, 0.595], ["Cr", "1a", 0.0976, 0.354, 0.202], ["Cr", "1a", 0.1047, 0.8525, 0.2016], ["Cr", "1a", 0.2957, 0.0483, 0.5951], ["Cr", "1a", 0.299, 0.5502, 0.5948], ["Cr", "1a", 0.6986, 0.4518, 0.3987], ["Cr", "1a", 0.6995, 0.9514, 0.3994], ["Cr", "1a", 0.893, 0.6519, 0.7954], ["Ti", "1a", 0.4966, 0.7527, 0.9986], ["Ti", "1a", 0.5042, 0.2503, 0.0022], ["Ti", "1a", 0.9011, 0.1443, 0.7956], ["O", "1a", 0.0285, 0.464, 0.4808], ["O", "1a", 0.0565, 0.6198, 0.6821], ["O", "1a", 0.0795, 0.5988, 0.1932], ["O", "1a", 0.1222, 0.068, 0.7047], ["O", "1a", 0.1231, 0.1143, 0.2238], ["O", "1a", 0.1939, 0.209, 0.9012], ["O", "1a", 0.2142, 0.6983, 0.8916], ["O", "1a", 0.2866, 0.7872, 0.5695], ["O", "1a", 0.2962, 0.8126, 0.0959], ["O", "1a", 0.3012, 0.3052, 0.6061], ["O", "1a", 0.3363, 0.295, 0.1117], ["O", "1a", 0.3669, 0.4378, 0.3156], ["O", "1a", 0.4331, 0.8632, 0.2858], ["O", "1a", 0.4551, 0.0211, 0.4827], ["O", "1a", 0.4925, 0.9986, 0.989], ["O", "1a", 0.5082, 0.5078, 0.0125], ["O", "1a", 0.5514, 0.4804, 0.5139], ["O", "1a", 0.5738, 0.6474, 0.7059], ["O", "1a", 0.6202, 0.0689, 0.6859], ["O", "1a", 0.6806, 0.1894, 0.3749], ["O", "1a", 0.6811, 0.1969, 0.8899], ["O", "1a", 0.7042, 0.7001, 0.904], ["O", "1a", 0.716, 0.7131, 0.422], ["O", "1a", 0.7752, 0.8266, 0.1126], ["O", "1a", 0.8014, 0.2833, 0.0944], ["O", "1a", 0.846, 0.4158, 0.2833], ["O", "1a", 0.8877, 0.3845, 0.7762], ["O", "1a", 0.902, 0.9059, 0.8038], ["O", "1a", 0.9442, 0.8891, 0.315], ["O", "1a", 0.966, 0.0403, 0.5124]]}}, "values": {"formation_energy_eV_per_atom": -3.255, "energy_above_hull_meV_per_atom": 8, "band_gap_eV": 2.19, "density_g_per_cm3": 6.53, "volume_Å3_per_atom": 12.06, "magnetic_order": "ferrimagnetic", "kind_of_order_is_decided_in_this_method": false, "net_moment_μB_per_formula_unit": 3.0, "dimensions_of_bonding": 3, "is_polar": true, "nearest_neighbours_Å": {"Ti–O": 1.91, "Cr–O": 1.96, "La–O": 2.43, "Ba–O": 2.66}, "neighbours": {"Ba1 and Ba3": "12 O at 2.66 to 2.96 Å [BaO₁₂ cuboctahedron]", "Ba2": "12 O at 2.68 to 2.97 Å [BaO₁₂ cuboctahedron]", "La1, La2 and La6": "12 O at 2.43 to 3.15 Å [distorted LaO₁₂ cuboctahedron]", "La3, La4 and La5": "11 O at 2.43 to 3.02 Å [1 more O at 3.09 to 3.16 Å]", "La7": "12 O at 2.43 to 3.16 Å [distorted LaO₁₂ cuboctahedron]", "Cr1, Cr2, Cr3, Cr4, Cr5, Cr6 and Cr7": "6 O at 1.96 to 2.02 Å [CrO₆ octahedron, angles 85 to 95°]", "Ti1, Ti2 and Ti3": "6 O at 1.91 to 2.02 Å [TiO₆ octahedron, angles 85 to 95°]", "O1, O12, O13, O14, O26, O29 and O30": "2 Cr at 1.96 to 1.98 Å (161 to 164° apart) and 4 La (2 at 2.48 to 2.61 and 2 at 2.91 to 3.08 Å)", "O2": "2 Cr at 1.98 and 1.99 Å (166° apart), 3 La (1 at 2.53, 1 at 2.72 and 1 at 2.98 Å) and 1 Ba at 2.76 Å", "O3 and O5": "2 Cr at 1.98 to 2.00 Å (159° apart), 2 La at 2.43 to 2.68 Å and 1 Ba at 2.86 to 2.90 Å", "O4": "1 Ti at 1.95 Å, 1 Cr at 2.00 Å (Ti–O–Cr 169°), 3 La (1 at 2.60, 1 at 2.77 and 1 at 2.99 Å) and 1 Ba at 2.77 Å", "O6, O16 and O21": "2 Ti at 1.95 to 2.02 Å (169 to 178° apart), 3 Ba at 2.68 to 2.97 Å and 1 La at 2.65 to 2.81 Å", "O7, O22 and O27": "1 Ti at 1.91 to 1.95 Å, 1 Cr at 2.01 to 2.02 Å (Ti–O–Cr 170 to 177°), 1 La at 2.62 to 2.77 Å and 3 Ba at 2.66 to 2.93 Å", "O8, O20 and O23": "2 Cr at 1.98 to 2.00 Å (157 to 159° apart) and 3 La at 2.43 to 2.85 Å", "O9, O11, O24 and O25": "1 Ti at 1.92 to 1.98 Å, 1 Cr at 1.99 to 2.00 Å (Ti–O–Cr 169 to 173°), 2 La at 2.61 to 2.86 Å and 2 Ba at 2.72 to 2.96 Å", "O10": "2 Cr at 2.00 Å (157° apart), 2 La at 2.43 and 2.74 Å and 1 Ba at 2.81 Å", "O15": "2 Ti at 1.95 and 1.97 Å (172° apart), 2 Ba at 2.67 and 2.92 Å and 2 La at 2.72 and 2.87 Å", "O17": "2 Cr at 1.98 Å (162° apart) and 4 La at 2.49 to 3.07 Å", "O18": "2 Cr at 1.98 Å (162° apart), 3 La (1 at 2.48, 1 at 2.59 and 1 at 3.08 Å) and 1 Ba at 2.90 Å", "O19": "1 Ti at 1.97 Å, 1 Cr at 1.99 Å (Ti–O–Cr 162°), 3 La (1 at 2.54, 1 at 2.61 and 1 at 3.11 Å) and 1 Ba at 2.96 Å", "O28": "1 Cr at 1.97 Å, 1 Ti at 1.98 Å (Cr–O–Ti 163°), 2 La at 2.50 and 2.64 Å and 1 Ba at 2.93 Å"}, "shortest_distances_of_other_pairs_Å": {"La–Cr": 3.29, "Ba–Cr": 3.34, "La–Ti": 3.35, "Ba–Ti": 3.39, "La–La": 3.84, "Ba–La": 3.85, "Ba–Ba": 3.87, "Cr–Cr": 3.88, "Cr–Ti": 3.91, "Ti–Ti": 3.91}, "lowest_mixture_of_other_formulas": [{"formula": "LaCrO3", "space_group": "Pnma", "share_of_atoms": 0.7, "formation_energy_eV_per_atom": -3.199, "structure_is_from": "the Materials Project"}, {"formula": "BaTiO3", "space_group": "R3m", "share_of_atoms": 0.3, "formation_energy_eV_per_atom": -3.412, "structure_is_from": "the Materials Project"}], "energy_above_that_mixture_meV_per_atom": 8}, "notes_on_the_results": {"notes": ["DFT reaches this structure both by itself and after a learned potential has taken the relaxation's first steps. No distortion of lower symmetry was looked for, except any that an order of spins or orbitals brings, so the crystal may be unstable against one.", "The crystal's relaxation moved far from the starting structure.", "Through its 12 O, Ba1 shares faces with 2 Ba, 4 La, 3 Cr and 5 Ti, and corners with 6 Ba and 6 La. Through its 12 O, Ba2 shares faces with 4 Ba, 2 La, 3 Cr and 5 Ti, and corners with 2 Ba and 10 La. Through its 12 O, Ba3 shares faces with 2 Ba, 4 La, 4 Cr and 4 Ti, and corners with 6 Ba and 6 La. Through its 11 to 12 O, each La shares faces with 0 to 4 Ba, 2 to 6 La, 3 to 8 Cr and 0 to 3 Ti, edges with 0 to 2 Cr and 0 to 1 Ti, and corners with 1 to 5 Ba and 5 to 11 La. Through its 6 O, each Cr shares faces with 0 to 4 Ba and 3 to 8 La, edges with 0 to 2 La, and corners with 2 to 6 Cr (Cr–O–Cr 157 to 166°) and 0 to 4 Ti. Through its 6 O, Ti1 shares faces with 5 Ba and 3 La, and corners with 4 Cr and 2 Ti (Ti–O–Ti 172 to 173°). Through its 6 O, Ti2 shares faces with 5 Ba and 3 La, and corners with 2 Cr and 4 Ti (Ti–O–Ti 169 to 178°). Through its 6 O, Ti3 shares faces with 4 Ba and 3 La, an edge with 1 La, and corners with 4 Cr and 2 Ti (Ti–O–Ti 169 to 178°).", "No other structure of this formula was found to lie lower.", "The magnetic order is undecided, since the lowest states are too close to rank with confidence.", "Occupations of the d shells' natural orbitals, out of 1 for each spin, with U = 1 eV on Cr and 1.4 eV on Ti: Cr1, majority 0.98 × 3, 0.30 × 2 and minority 0.24 × 2, 0.11 × 3; Cr2, majority 0.98 × 3, 0.30 × 2 and minority 0.24 × 2, 0.11 × 3; Cr3, majority 0.98 × 3, 0.30 × 2 and minority 0.24 × 2, 0.11 × 2, 0.10; Cr4, majority 0.98 × 3, 0.30 × 2 and minority 0.24 × 2, 0.11 × 3. Other sites are left out.", "Whether the band gap is direct is left open, since the calculated cell is nearly 5 copies of a smaller one, whose bands it folds together."]}, "run_times": {"relaxation_and_ground_state": ["The learned potential PET-OMat, first guess at the structure, which DFT may not use (50 atoms): 19 s on 4 vCPUs (AMD EPYC).", "r²SCAN+U single point, 4 runs (spin-polarised): from 5 s (50 atoms, 20 k-points) to 8 s (50 atoms, 80 k-points) on one H100 GPU, summing to 22 s.", "r²SCAN+U single point, 21 runs (spin-polarised): from 20 s (50 atoms, 12 k-points, light settings) to 4.8 min (100 atoms, 40 k-points) on 16 vCPUs, summing to 22 min.", "r²SCAN+U single point, 33 runs (light settings): from 43 s (50 atoms, 12 k-points, spin-polarised) to 6.1 min (100 atoms, 8 k-points, spin-polarised) on 4 vCPUs, summing to 64 min.", "r²SCAN+U relaxation, 4 runs (spin-polarised): from 99 s (50 atoms, 20 k-points, 7 steps) to 5.0 min (100 atoms, 12 k-points, 7 steps) on 16 vCPUs, summing to 10 min.", "r²SCAN+U single point with band energies, 2 runs (50 atoms, 80 k-points, spin-polarised): 5.2 min (bands at 104 k-points) and 6.7 min (bands at 75 k-points) on 16 vCPUs (AMD EPYC).", "Together these used 16 vCPU-hours and 22 s of an H100."]}}